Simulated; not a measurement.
{"formula": "CaZr(SO4)3", "space_group": "R3c", "property": "point defect", "of": {"defect": "La on Ca's site"}, "method": {"name": "r²SCAN supercell at one k-point, searched from several starting structures in PBEsol, corrected for its size, and set against HSE06's band edges", "program": "VASP 6.6.1, with our DFT code for the band edges and the permittivity, and pydefect 0.10.1 for the correction"}, "notes": ["Charges from +1 to −1 were calculated, in a supercell of 102 atoms whose images lie 9.4 Å apart. There, at one mean-value k-point, away from Γ, VASP relaxed ten defect structures with PBEsol, and then, with r²SCAN, the best at each charge that the defect held. A relaxation stops, often at its first step in the second functional, once it is predicted to gain under 4 meV more in the first or 8 meV in the second, and that gain is counted. One that runs out of steps may have up to 50 meV left. The size correction (after Kumagai and Oba) uses a static permittivity of 7.2 to 7.4 by axis.", "The remaining notes are on the crystal's structure and ground state.", "The gap in r²SCAN is typically 20 to 30% too narrow, by our tests."], "caution": "Some of these results are doubtful; see the notes after them.", "values": {"host_band_gap_eV": 5.9, "stable_charges": [1, 0], "further_charges_may_be_stable": true, "transition_levels": [{"charges": "+1/0", "above_valence_band_eV": 4.25, "below_conduction_band_eV": 1.65, "kind": "electron localised at the defect"}], "formation_energy_with_fermi_level_at_valence_band_top_eV": {"+1": -2.74, "0": 1.5}, "formation_energy_with_fermi_level_in_mid_gap_eV": 0.21, "growth_for_these_energies": {"favours_the_defect": "most", "chemical_potentials_from_elements_at_0_K_eV": {"La": -8.63, "Ca": -6.84}, "in_equilibrium_with": ["elemental S", "solid CaSO₄ from the Materials Project", "solid Zr(SO₄)₂ from the Materials Project", "solid ZrO₂ from the Materials Project", "solid La₂(SO₄)₃ (structure by analogy)"]}, "unpaired_electrons": {"+1": 0, "0": 1}, "capture_of_a_carrier": {"charge_before": 0, "captures": "hole", "zero_phonon_line_eV": 4.25, "relaxation_energy_eV": 1.18, "mean_phonon_energy_meV": 103, "huang_rhys_factor": null, "classical_barrier_to_nonradiative_capture_eV": 2.0, "emission_peak_if_radiative_eV": 3.07, "emission_width_at_300_K_eV": 0.83}}, "structure": {"cell": {"a": 8.993, "c": 23.618}, "sites": [["Ca", "6a", 0, 0, -0.0044], ["Zr", "6a", 0, 0, 0.2075], ["S", "18b", 0.0682, 0.3731, 0.2728], ["O", "18b", 0.0283, 0.2073, 0.5582], ["O", "18b", 0.0747, 0.2132, 0.2585], ["O", "18b", 0.0958, 0.4373, 0.6237], ["O", "18b", 0.1906, 0.4527, 0.3218]], "relaxed_in": "r²SCAN", "starting_structure": "a calculated one from the Materials Project"}, "ground_state": {"method": "r²SCAN", "program": "our DFT code", "energy_above_hull_meV_per_atom": 2, "magnetic_order": "none"}, "notes_on_the_results": {"notes": ["Aligned by the mean electrostatic potential, HSE06's valence-band top lies 0.84 eV below r²SCAN's, and its conduction-band bottom 0.36 eV above r²SCAN's, whose gap is 4.70 eV with the supercell's settings. Unless it is said below, a deep level stays put while those edges move, so its depth changes by that edge's shift.", "At the level (+1/0) the electron is localised on a single Zr (one with 6 O neighbours). Its energy is taken from the orbital that it fills, in the distorted cell with that orbital empty, since r²SCAN would spread it out, and moves with the conduction-band bottom from r²SCAN to HSE06. It isn't known whether the defect can turn negative, since no starting structure put a second electron into the first one's distortion.", "At a charge of +1, it has 6 O at 2.34 to 2.37 Å, where Ca had 6 O at 2.29 Å. At a charge of 0 the defect has the localised electron. 88% of its orbital is on one Zr. The Zr's 6 bonds to O, of 2.05 to 2.12 Å, lengthen by between 0.04 and 0.13 Å.", "These energies put the crystal 2 meV per atom above its competing phases of other formulas, which is within the functional's error, so it is taken as level with them, which narrows the chemical potentials' range or fixes them.", "At a charge of 0 the defect can capture a hole from the valence-band top, which frees 4.25 eV. The atoms then move, by 4.7 amu^½ Å in mass-weighted distance, and give 1.18 eV to phonons, so the emission peaks at 3.07 eV. Of that relaxation, 0.40 eV is the correction for the cell's size, mostly for the ions' polarisation beyond it. The motion and its forces are only those within the cell. By the forces that set off that motion, the phonons' mean energy is 103 meV, and so the Huang–Rhys factor is 11. That makes the band 0.82 eV wide at half its height in the cold, and 0.83 eV at 300 K. The two states' parabolas cross 2.0 eV up, which is the classical barrier to capture without light. Any error in HSE06's gap passes into these energies. Stiff modes rule the phonons' mean energy, and far softer ones the atoms' motion, so that Huang–Rhys factor can't be trusted. The hole is taken from its band's edge, though by this method it first traps itself in this crystal, by 1.27 eV, which would lower the zero-phonon line by as much. In our tests in GaN, this method's emission peaks were 0.15 to 0.9 eV too low.", "Where La has a partly filled d or f shell, its levels are less sure, since r²SCAN misplaces such a shell. At a charge of −1 the extra electrons spread widely from each of the search's usual starting structures that settled in PBEsol, whose conduction band lies too low. So four distorted starting structures were relaxed again at a k-point where that band lies 0.05 eV higher. None gave a settled structure with those electrons localised in the gap. A DX centre isn't ruled out.", "By this method an electron also traps itself in the perfect crystal, by 1.07 eV, so no more than the rest of its depth binds it to the defect.", "O₂ is taken as no richer than at 1000 K and 1 bar, and all else is at 0 K. With the Fermi level less than 2.74 eV above the valence-band top its energy is below zero, so it would form until it had pushed the Fermi level back.", "Only the nearest neighbours are listed, so longer bonds may be left out. HSE06 often makes so wide a gap too narrow, by a few tenths of an eV or, in the widest, by over 2 eV, so levels may lie further from one edge or both than is given, and one just inside the true gap may be missed. The edges' error also passes into the formation energies of charged states, and of those with a shallow or localised carrier."], "on_the_method": {"known_error": "Twenty donors' levels were 0.15 eV from measured ones on average, but the seven deeper than 0.1 eV were 0.4 off and the worst 1.4; formation energies were 0.5 eV off for Schottky and Frenkel pairs, nearly all in halides, and a like calculation of neutral oxygen vacancies was 0.8 eV off."}}, "run_times": {"this_property": ["Our DFT code, r²SCAN single point (34 atoms, 16 k-points): 9 s on 4 vCPUs (AMD EPYC).", "Our DFT code, HSE06 single point (34 atoms, 16 k-points): 2.1 min on 16 vCPUs (Intel Xeon).", "Our DFT code, r²SCAN single point with band energies (34 atoms, 50 k-points, bands at 4 k-points): 22 s on 16 vCPUs (Intel Xeon).", "Our DFT code, r²SCAN DFPT Γ-point phonons, permittivity and Born charges with their ground state (34 atoms, 16 k-points, further k-points of its own for the field's response): 83 s on 16 vCPUs (AMD EPYC).", "pydefect, finite-size charge corrections, 17 runs: 2 to 10 s each on 4 vCPUs, summing to 54 s.", "Its runs, timed or not, include those on the perfect crystal, and any on an element, but not those behind its hull of competing phases."]}}